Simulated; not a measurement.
{"step": "HCHO* → HCO* + H*", "face": "Ti₅Si₃(0001)", "about": "Part of a network of reactions for the thermal atomic layer deposition of Ti5Si3 on itself. The slab was cut from the crystal at rev-vdW-DF2's lattice (a = 7.444, c = 5.105 Å), and is 7.7 Å thick, with its lowest 53% of atoms held and Si and Ti outermost. In rev-vdW-DF2 it had the lowest surface energy of 13 endings of 3 low-index faces that aren't polar, each in its smallest cell, at chemical potentials midway between those of the film's equilibria with its two neighbouring solids. It's a magnet in rev-vdW-DF2, with up to 0.3 μB on an atom, and the learned potentials that proposed its structures take no spin. In rev-vdW-DF2's tests of this slab with Cl, CO and an adatom, a finer k-mesh than the energies' moved an energy of adsorption by up to 0.005 eV (0.2%), and more held layers by 0.08 eV (3.8%), where the percentages are of those energies' mean size. The moments lie in the slab's held underside, and the calculated crystal has none. They vary by a few μB a cell with the method and the k-mesh, at little cost in energy. r²SCAN+rVV10 would make the clean slab a stronger magnet, and 10 meV an atom lower than without spin, but that state isn't used.", "method": "Plane-wave PAW DFT in our DFT code. rev-vdW-DF2 made the structures and vibrations, from starts that learned potentials proposed, and r²SCAN+rVV10, optB88-vdW and RPBE are single points on those structures. optB88-vdW is close kin to rev-vdW-DF2, so their agreement shows little, and RPBE has no dispersion, so it binds large fragments too weakly. A star marks what is adsorbed. Each fragment is alone in its cell on a clean face, where a film that grows is crowded and rough. Energies are electronic, with no zero-point energy unless they say so. The slab is Ti54Si36, with its lowest 48 atoms held, in a cell of 1.44 nm² by 22.5 Å, with a dipole correction. Its k-mesh is 2×2 shifted for structures and 3×3 shifted for energies, which are extrapolated from a Gaussian smearing of 0.2 eV. Each energy had a search for lower electronic states. rev-vdW-DF2's also tested for a magnet, and the other methods have spin only where it found one. Wavenumbers are with the slab held still, so by the reduced mass the stretch of a bond to one of its atoms is too low, by up to about half where that atom is much the lighter. Reactants and products are each at their lowest found, and apart, from runs that aren't among those timed here. Free molecules and solids were relaxed in rev-vdW-DF2 too, in cells and meshes of their own, and each method has one cutoff for them and the slab. Atoms count as bonded within 1.22 times the sum of their covalent radii plus 0.1 Å, and hollows of different stacking aren't told apart.", "search": "The learned potential PET-MAD began 18 scans and 40 guesses with the bonds half made, and refined the lowest, which it also tried at 24 other places. Another learned potential climbed from 32 copies of the lowest tops. DFT tried 3 of the lowest paths, and a lower one may exist. Moves between sites and conformers are taken to be faster than the step. One calculator jumped between all these structures, which is the likely cause of any warning on its trajectory's energy.", "known_errors": ["Against 15 barriers of small molecules on Ru, Rh, Ir and NiAl, derived from measurements (three are those of functionals that match molecular beams, one of them RPBE), the mean absolute error was 0.41 eV (46% of the mean size) in rev-vdW-DF2, 0.50 (55%) in r²SCAN+rVV10, 0.35 (39%) in optB88-vdW and 0.16 (18%) in RPBE. On average rev-vdW-DF2 put the 7 from the gas 0.56 eV (77%) too low, the 5 splittings on the surface 0.29 eV (31%) too low and the 3 recombinations 0.28 eV (22%) too high. In rev-vdW-DF2, 29 differences between them of over 0.2 eV (0.87 on average) were 58% off, and 86% had the right sign. So rev-vdW-DF2 missed our pass mark (0.2 eV and 25%, with differences under 50% off and 85% right in sign). RPBE met it. Trends between faces are barely tested. No measured case had a halogen, a precursor or a large ligand, or was on Mo or a silicide.", "A random 162 steps were searched again on PET-MAD alone, about three times as hard and from another seed. In rev-vdW-DF2 its top was over 0.1 eV lower (about 14% of a typical barrier) in 24, and that much higher in 11. Only 10 of the lower ones were converged saddles that lead to the products, and those were at most 0.5 eV lower.", "As a test of the program alone, VASP made r²SCAN+rVV10 single points on the same structures for 1099 steps of smaller fragments without spin. Its barriers differed from our DFT code's by a mean 0.004 eV (0.6% of their mean size), and by at most 0.03."], "outcome": "The top is a saddle that was converged on DFT's forces, with a negative curvature along its mode. DFT relaxations from its two sides gave the structures before and after it. Those could stop at 0.05 eV/Å, so either may be a shelf and no true minimum.", "top_above_the_reactants_eV": {"rev-vdW-DF2": 0.79, "r²SCAN+rVV10": 0.9, "optB88-vdW": 0.86, "RPBE": 0.98, "range": "0.19 eV, 22% of their mean size (0.11 eV without RPBE)"}, "top_above_the_free_molecule_eV": {"rev-vdW-DF2": -2.37, "r²SCAN+rVV10": -2.5, "optB88-vdW": -2.29, "RPBE": -1.27, "range": "1.23 eV, 58% of their mean size (0.21 eV without RPBE)", "signs": "agree"}, "reaction_energy_eV": {"rev-vdW-DF2": -1.19, "r²SCAN+rVV10": -1.24, "optB88-vdW": -1.11, "RPBE": -0.95, "range": "0.29 eV, 26% of their mean size (0.13 eV without RPBE)", "signs": "agree"}, "rates": {"about": "By transition-state theory, at kT/h over the highest in free energy of the top and the two sides, with no tunnelling, diffusion or count of equivalent paths. Where two fragments meet, a constant is per site, and is to be multiplied by both coverages. The adsorbate's atoms vibrate harmonically on a rigid slab, with imaginary modes and those under 50 cm⁻¹ raised to that, which understates the entropy of what is loosely bound.", "°C": [200, 300, 400], "forward": {"rev-vdW-DF2_zero_point_change_to_the_top_eV": -0.16, "rev-vdW-DF2_prefactor_over_the_top_at_300_°C_per_s": "6.0e+12", "log10_rate_constant_per_s": {"rev-vdW-DF2": [6.0, 7.2, 8.1], "r²SCAN+rVV10": [4.8, 6.3, 7.3], "optB88-vdW": [5.2, 6.6, 7.5], "RPBE": [3.9, 5.5, 6.7], "range": [2.1, 1.7, 1.4], "range_without_RPBE": [1.2, 0.9, 0.8]}}, "backward": {"rev-vdW-DF2_zero_point_change_to_the_top_eV": -0.04, "rev-vdW-DF2_prefactor_over_the_top_at_300_°C_per_s": "1.1e+13", "log10_rate_constant_per_s": {"rev-vdW-DF2": [-7.7, -4.0, -1.4], "r²SCAN+rVV10": [-9.3, -5.4, -2.6], "optB88-vdW": [-7.6, -4.0, -1.4], "RPBE": [-7.2, -3.6, -1.1], "range": [2.1, 1.8, 1.5], "range_without_RPBE": [1.7, 1.4, 1.2]}}, "from_the_gas": {"about": "Of an ideal gas that is trapped at every collision, and then either leaves or takes this step, on 15 sites a nm².", "collisions_per_site_and_s_at_10_Pa": [15000.0, 13000.0, 12000.0], "log10_chance_per_collision": {"rev-vdW-DF2": [0.0, 0.0, 0.0], "r²SCAN+rVV10": [0.0, 0.0, 0.0], "optB88-vdW": [0.0, 0.0, 0.0], "RPBE": [0.0, 0.0, 0.0], "range": [0.0, 0.0, 0.0], "range_without_RPBE": [0.0, 0.0, 0.0]}}}, "in_rev-vdW-DF2": {"apart": {"HCHO*": "C to 1 Ti; O to 3 Ti", "HCO*": "C to 1 Si and 2 Ti; O to 3 Ti", "H*": "H to 3 Ti"}, "along_the_path": {"before": {"eV_against_the_top_on_the_structures_mesh": -0.61, "parting_C1–H3_Å": 1.14, "bonded": "C to 1 Si and 2 Ti; H to 1 Ti; O to 3 Ti"}, "top": {"eV_against_the_top_on_the_structures_mesh": 0.0, "parting_C1–H3_Å": 1.75, "bonded": "C to 1 Si and 2 Ti; H to 1 Ti; O to 3 Ti"}, "after": {"eV_against_the_top_on_the_structures_mesh": -0.46, "parting_C1–H3_Å": 2.87, "bonded": "C to 1 Si and 2 Ti; H to 1 Si and 1 Ti; O to 3 Ti"}}, "at_the_top": {"bonds_to_the_slab_Å": {"C1–Si(s)": [2.0], "C1–Ti(s)": [2.13, 2.4], "H3–Ti(s)": [1.77], "O4–Ti(s)": [2.04, 2.05, 2.24]}, "own_bonds_Å": {"C1–H2": 1.1, "C1–O4": 1.4}, "bader_charge_e": -1.66, "bader_charges_e": {"C1": -0.28, "H2": 0.08, "H3": -0.26, "O4": -1.21}, "work_function_eV": {"clean": 4.54, "with_it": 4.44}, "d_band_centre_of_the_bonded_atoms_when_clean_eV": 0.95, "moment_of_the_cell_μB": {"clean": 2.07, "with_it": 1.47}, "largest_move_of_a_slab_atom_Å": 0.25, "wavenumbers_cm-1": "747i 265 302 340 354 532 582 902 956 1188 1511 3025", "structure_Å": "C1 0.00 0.00 1.32; H2 0.25 0.08 2.39; H3 -1.01 -1.39 1.62; O4 -0.99 0.91 0.92; Ti(s) -1.16 -1.07 -0.12; Ti(s) 0.49 1.80 -0.20; Si(s) 1.37 -0.60 0.00; Ti(s) -2.52 1.65 -0.20"}}, "notes": ["No barrier was sought between the gas and its adsorbed state."], "doubts": ["Some of these results are doubtful; see the notes after them."], "notes_on_the_results": {"doubts": ["HCHO* has no spin in r²SCAN+rVV10, which would make the slab a stronger magnet. Its energy includes rev-vdW-DF2's change with spin less the clean slab's, of -0.03 eV.", "HCHO* had the program's warning on its electronic state: unconfirmed state.", "HCO* has no spin in r²SCAN+rVV10, which would make the slab a stronger magnet. Its energy includes rev-vdW-DF2's change with spin less the clean slab's, of -0.01 eV.", "HCO* had the program's warning on its electronic state: unconfirmed state.", "H* has no spin in r²SCAN+rVV10, which would make the slab a stronger magnet. Its energy includes rev-vdW-DF2's change with spin less the clean slab's, of -0.03 eV.", "H* had the program's warning on its electronic state: changed order, unconfirmed state.", "The top has no spin in r²SCAN+rVV10, which would make the slab a stronger magnet. Its energy includes rev-vdW-DF2's change with spin less the clean slab's, of -0.01 eV.", "The top had the program's warning on its electronic state: unconfirmed state."]}, "run_times": ["a search for a fragment's poses with the learned potential PET-MAD (94 atoms): 196 s on 16 vCPUs (AMD EPYC).", "a search for a step's saddles with the learned potential PET-MAD (94 atoms): 536 s on 16 vCPUs (AMD EPYC).", "rev-vdW-DF2 search for a saddle and its ends in our DFT code, with the learned potential PET-MAD choosing the steps (94 atoms): 2,819 s on 16 vCPUs (AMD EPYC).", "rev-vdW-DF2 relaxation of a slab in our DFT code (90 atoms): 360 s on 16 vCPUs (AMD EPYC).", "rev-vdW-DF2 single point on a slab in our DFT code, with a search for lower electronic states, 5 runs (90 to 94 atoms): 84 to 2,087 s each on 16 vCPUs (AMD EPYC, Intel Xeon).", "r²SCAN+rVV10 single point on a slab in our DFT code, with a search for lower electronic states, 2 runs (90 to 94 atoms): 141 to 187 s each on 16 vCPUs (AMD EPYC).", "optB88-vdW single point on a slab in our DFT code, with a search for lower electronic states, 2 runs (90 to 94 atoms): 1,203 to 1,603 s each on 16 vCPUs (AMD EPYC, Intel Xeon).", "RPBE single point on a slab in our DFT code, with a search for lower electronic states, 2 runs (90 to 94 atoms): 799 to 1,065 s each on 16 vCPUs (AMD EPYC).", "searches for saddles and their ends with a learned potential, and not DFT (94 atoms): 16 s on one shared H100.", "rev-vdW-DF2 force constants of an adsorbate by finite differences in our DFT code (94 atoms): 1,089 s on 16 vCPUs (AMD EPYC)."]}